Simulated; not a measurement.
{"material": "amorphous Fe₆₆Co₁₄P₁₀W₁₀", "nominal_atomic_percent": {"Co": 14.0, "Fe": 66.0, "P": 10.0, "W": 10.0}, "how_its_cells_were_made": "The learned potential PET-OMat-S 1.0 cooled 4 melts of about 100 atoms (starting temperature 1900 to 2200 K) at 21 to 71 K/ps, with its pressure corrected to DFT's, to 45% of their starting temperature, and then to 300 K in a few ps. VASP, in r²SCAN at one k-point, with collinear spin from a ferromagnetic start, then relaxed each glass's atoms and volume at 0 K. So fast a quench leaves more disorder than a real glass has, and the composition may really crystallise or unmix.", "cell": "Number 1 of 4. One cell's values scatter about the glass's.", "atoms_in_the_cell": {"Co": 14, "Fe": 66, "P": 10, "W": 10}, "structure": {"method": "A learned potential's quench, relaxed in r²SCAN by VASP.", "cubic_cell_side_angstrom": 10.686, "positions_angstrom": {"Co": [[2.25, 7.32, 9.18], [1.72, 4.31, 1.98], [2.03, 4.23, 9.28], [0.35, 5.59, 10.36], [7.7, 2.43, 5.75], [3.6, 10.33, 1.99], [9.12, 8.46, 4.73], [3.13, 0.96, 7.76], [5.2, 0.39, 8.85], [4.97, 10.35, 6.63], [2.79, 9.07, 0.09], [4.3, 3.72, 2.51], [4.57, 1.5, 3.35], [10.05, 2.51, 5.0]], "Fe": [[2.68, 9.73, 6.08], [9.07, 6.9, 0.6], [9.78, 10.63, 8.05], [6.69, 0.93, 1.83], [10.49, 7.92, 8.63], [0.96, 1.95, 8.39], [6.49, 8.84, 5.37], [9.08, 4.6, 6.23], [5.17, 5.6, 1.18], [8.41, 2.83, 1.51], [9.96, 8.67, 2.17], [6.87, 5.81, 10.05], [7.18, 7.53, 3.08], [1.03, 0.05, 1.55], [10.15, 3.96, 8.63], [0.48, 4.94, 4.17], [0.64, 3.84, 6.41], [9.44, 2.2, 7.2], [2.13, 0.21, 3.85], [4.31, 7.63, 6.99], [1.36, 9.92, 8.38], [5.48, 2.33, 6.88], [10.01, 4.65, 1.82], [0.12, 9.3, 6.25], [3.64, 1.43, 5.49], [7.75, 6.6, 5.43], [3.37, 3.65, 0.38], [8.94, 0.18, 5.64], [1.83, 7.7, 6.83], [8.04, 9.95, 3.4], [4.26, 7.8, 1.84], [4.87, 4.88, 7.12], [8.36, 1.59, 3.55], [7.5, 10.44, 9.66], [5.19, 6.51, 5.04], [9.31, 6.4, 3.44], [7.26, 0.47, 7.3], [1.95, 8.52, 2.22], [6.5, 6.62, 7.54], [8.79, 4.42, 10.42], [7.53, 8.05, 9.65], [10.15, 6.8, 6.15], [2.72, 6.27, 0.56], [6.17, 3.51, 0.26], [9.25, 0.53, 1.39], [4.42, 2.78, 9.04], [10.44, 10.5, 3.76], [2.15, 3.09, 4.34], [3.56, 8.17, 4.25], [6.65, 4.5, 5.69], [7.7, 9.36, 1.13], [4.54, 5.17, 9.47], [9.69, 9.43, 10.29], [2.58, 5.66, 5.57], [3.62, 9.35, 8.59], [2.52, 1.98, 2.09], [8.86, 6.1, 8.35], [6.19, 5.18, 3.35], [4.38, 3.97, 4.88], [5.21, 9.75, 0.17], [5.71, 9.44, 2.84], [4.81, 7.51, 9.83], [6.38, 0.64, 4.82], [8.51, 4.08, 3.81], [0.67, 6.5, 2.05], [0.7, 5.75, 7.81]], "P": [[0.34, 0.53, 10.09], [0.74, 7.93, 0.22], [6.04, 9.01, 8.12], [4.36, 10.22, 4.47], [4.64, 1.72, 1.0], [2.97, 5.77, 7.81], [6.34, 7.65, 0.89], [6.34, 2.88, 3.94], [6.57, 1.95, 9.23], [7.7, 5.09, 1.64]], "W": [[8.38, 8.62, 7.27], [7.34, 3.94, 8.19], [0.52, 2.85, 0.24], [0.07, 2.35, 2.78], [2.78, 0.96, 10.26], [0.99, 1.04, 6.11], [2.89, 3.28, 6.99], [0.98, 7.71, 4.34], [8.95, 1.9, 9.66], [3.09, 5.9, 3.21]]}}, "density": {"method": "The volume that VASP's r²SCAN gave after the learned potential's quench.", "known_error": "Against 31 measured amorphous metals it was 3% high on average, and its root-mean-square error in a change was 9%.", "g_per_cm3": 9.06}}